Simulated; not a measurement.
{"formula": "RbLi2InBr6", "space_group": "R-3", "property": "relaxed structure and formation energy", "method": {"name": "r²SCAN+rVV10", "program": "dft"}, "notes": ["A learned potential took the relaxation's first steps, and DFT finished it. No distortion of lower symmetry was looked for, except any that an order of spins or orbitals brings, so the crystal may be unstable against one.", "The hull is built from a list of measured and predicted phases of these elements, in the same method. Most of those were relaxed by a learned potential and then loosely by DFT, which in a few left the potential's cell as it was.", "The formation energy is relative to bcc Rb, bcc Li, fcc In and solid Br₂.", "Our list of phases has no other structure of this formula, so none was compared.", "The gap of a halide in r²SCAN+rVV10 is typically 25 to 35% too narrow, by our tests."], "values": {"formation_energy_eV_per_atom": -1.497, "energy_above_hull_meV_per_atom": 18, "cohesive_energy_eV_per_atom": 3.06, "band_gap_eV": 3.49, "gap_is_direct": false, "least_direct_gap_eV": 3.53, "density_g_per_cm3": 3.6, "volume_Å3_per_atom": 31.96, "magnetic_order": "none", "dimensions_of_bonding": 3, "is_polar": false, "nearest_neighbours_Å": {"In–Br": 2.69, "Li–Br": 2.69, "Rb–Br": 3.41}, "neighbours": {"Rb": "6 Br at 3.41 Å", "Li": "6 Br (3 at 2.69 and 3 at 2.78 Å) [LiBr₆ octahedron, angles 87 to 93°]", "In": "6 Br at 2.69 Å [InBr₆ octahedron]", "Br": "1 In at 2.69 Å, 2 Li at 2.69 and 2.78 Å and 1 Rb at 3.41 Å"}, "shortest_distances_of_other_pairs_Å": {"Li–In": 3.9, "Li–Li": 3.9}, "lowest_mixture_of_other_formulas": [{"formula": "Rb3In2Br9", "space_group": "P6_3/mmc", "share_of_atoms": 0.467, "formation_energy_eV_per_atom": -1.471, "structure_is_from": "Alexandria"}, {"formula": "LiBr", "space_group": "Fm-3m", "share_of_atoms": 0.4, "formation_energy_eV_per_atom": -1.736, "structure_is_from": "the Materials Project"}, {"formula": "InBr3", "space_group": "C2/m", "share_of_atoms": 0.133, "formation_energy_eV_per_atom": -1.007, "structure_is_from": "the Materials Project"}], "energy_above_that_mixture_meV_per_atom": 18}, "structure": {"cell": {"a": 6.759, "c": 24.234}, "sites": [["Rb", "3a", 0, 0, 0], ["Li", "6c", 0, 0, 0.1688], ["In", "3b", 0, 0, 0.5], ["Br", "18f", 0.0043, 0.3297, 0.4373]], "relaxed_in": "r²SCAN+rVV10", "before_relaxation": {"source": "a calculated one from the Alexandria database", "space_group": "R-3", "cell": {"a": 6.876, "c": 24.873}, "sites": [["Rb", "3a", 0, 0, 0], ["Li", "6c", 0, 0, 0.1694], ["In", "3b", 0, 0, 0.5], ["Br", "18f", 0.0027, 0.3285, 0.4384]]}}, "notes_on_the_results": {"notes": ["Through its 6 Br, Li shares edges with 3 Li and 3 In. Through its 6 Br, In shares edges with 6 Li. That count leaves out Rb.", "No moments survive from a start with parallel spins.", "The band gap is indirect, from a point near k = (0.22, −0.11, 0.54) to Γ. At their nearest, the two edges' k-points lie 0.25 Å⁻¹ apart. The least direct gap lies at Γ. Here k is in the reciprocal axes of the conventional cell."], "on_the_method": {"known_error": "On compounds with a large volume per atom in our tests, it missed measured formation enthalpies by 0.06 eV per atom and volumes by 1.7% on average. Its competing phases and elements may have used any of our builds. Put on one zero, their energies agreed within 0.13 meV per atom in nine of ten, but about one magnetic run in fifty ended in another state."}}, "run_times": {"relaxation_and_ground_state": ["The learned potential PET-MAD, first guess at the structure, which DFT may not use (10 atoms): 11 s on 4 vCPUs (AMD EPYC).", "r²SCAN+rVV10 single point (10 atoms, 32 k-points, spin-polarised): 21 s on 4 vCPUs (Intel Xeon).", "r²SCAN+rVV10 single point (10 atoms, 196 k-points): 7 s on 16 vCPUs (Intel Xeon).", "r²SCAN+rVV10 relaxation (10 atoms, 32 k-points, 4 steps): 14 s on 4 vCPUs (Intel Xeon).", "r²SCAN+rVV10 single point with band energies (10 atoms, 32 k-points, bands at 51 k-points): 11 s on 16 vCPUs (Intel Xeon).", "r²SCAN+rVV10 single point with band energies, 2 runs (10 atoms, 32 k-points): 11 s (bands at 15 k-points) and 18 s (bands at 18 k-points) on 4 vCPUs (Intel Xeon).", "Together these used 9.8 vCPU-minutes."]}}